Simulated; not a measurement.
{"formula": "Na3CuO2", "space_group": "Ibam", "property": "effective masses", "method": {"name": "r²SCAN without spin–orbit coupling or phonons, as the bare bands' conductivity masses, averaged over each edge's carriers at 300 K", "program": "The DFT code and BoltzTraP2 26.3.1", "known_error": "In our tests against HSE06 with spin–orbit coupling, r²SCAN's mean masses were 8% off for the electrons of 12 semiconductors and 13% off for the holes of nine, which were mostly too light."}, "notes": ["A carrier's mass is the harmonic mean over directions.", "The distance to the next band is the least at one k-point, among the states within 0.1 eV of the edge.", "Coordinates of k are in the reciprocal axes of the conventional cell.", "The remaining notes are on the crystal's structure and ground state.", "r²SCAN binds monovalent Cu in oxides too weakly against divalent Cu and the metal, by about 0.1 eV for each Cu atom in our test against measurement. So it makes Cu₂O unstable against CuO and Cu, though the real one is stable.", "r²SCAN puts Cu's and Ag's filled d levels too high, so such a compound's gap is typically 0.8 to 1.5 eV too narrow, and can close."], "values": {"electron_mass_mₑ": 0.79, "electron_masses_by_direction_mₑ": {"along a": 0.71, "along b": 0.83, "along c": 0.84}, "electron_density_of_states_mass_mₑ": 0.79, "effective_density_of_conduction_states_at_300_K_per_cm3": 1.8e+19, "conduction_bottom_at": "Γ", "distance_to_the_next_conduction_band_eV": 1.5, "hole_mass_mₑ": 1.5, "hole_masses_by_direction_mₑ": {"along c": 0.66, "along a": 3.0, "along b": 6.9}, "hole_density_of_states_mass_mₑ": 2.0, "effective_density_of_valence_states_at_300_K_per_cm3": 7.3e+19, "valence_top_at": "zone-boundary point k = (0, 1, 0)", "distance_to_the_next_valence_band_eV": 0.44}, "structure": {"cell": {"a": 5.251, "b": 10.404, "c": 5.902}, "sites": [["Na", "4a", 0, 0, 0.25], ["Na", "8g", 0, 0.2618, 0.25], ["Cu", "4d", 0.5, 0, 0], ["O", "8j", 0.2482, 0.1257, 0]], "relaxed_in": "r²SCAN", "starting_structure": "a calculated one from the Open Quantum Materials Database"}, "ground_state": {"method": "r²SCAN", "program": "dft", "energy_above_hull_meV_per_atom": 7, "magnetic_order": "none"}, "notes_on_the_results": {"notes": ["The remaining notes are on the crystal's structure and ground state.", "The crystal lies 7 meV per atom above another structure of this formula, one from the Materials Project in space group P4_2/mnm."]}, "run_times": {"this_property": ["r²SCAN single point with band energies (12 atoms, 72 k-points, bands at 65 k-points): 12 s on 4 vCPUs (Intel Xeon).", "r²SCAN single point with band energies, 4 runs (12 atoms, 72 k-points): from 9 s (bands at 235 k-points) to 14 s (bands at 320 k-points) on 16 vCPUs (Intel Xeon), summing to 46 s.", "BoltzTraP2, band interpolation and Boltzmann transport (12 atoms, 2 bands, 475 irreducible k-points): 4 s on 4 vCPUs (Intel Xeon).", "Together these used 13 vCPU-minutes."]}}